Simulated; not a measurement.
{"formula": "HfTiC", "space_group": "Pmmn", "property": "electric field gradients and quadrupole couplings", "method": {"name": "r²SCAN", "program": "dft", "known_error": "In our tests on 74 crystals, 83 quadrupole couplings of various elements lay typically 10% from the measured ones, and within 25% four times in five, though small ones can be far off."}, "notes": ["The gradients are for atoms at rest. Vzz is the tensor's principal value of largest size. A coupling is the size of eQVzz/h, for the isotope's tabulated quadrupole moment Q (Stone, IAEA, INDC(NDS)-0833, 2021).", "Spin–orbit coupling is left out, which can move the gradients at and beside Hf. In our tests it moved some heavy elements' by next to nothing, and Bi's in Bi₂Se₃ by over half."], "caution": "Some of these results are doubtful; see the notes after them.", "values": {"sites": {"Hf": {"Vzz_1e21_V_per_m2": 27.6, "asymmetry": 0.14, "isotope": "177Hf", "quadrupole_coupling_size_MHz": 2248, "highest_NQR_line_MHz": 481}, "Ti": {"Vzz_1e21_V_per_m2": -5.16, "asymmetry": 0.2, "Vzz_axis": "along b (towards a neighbouring C)", "isotope": "49Ti", "quadrupole_coupling_size_MHz": 30.8, "highest_NQR_line_MHz": 6.58}, "C": {"Vzz_1e21_V_per_m2": -0.44, "asymmetry": 0.27}}}, "structure": {"origin_choice": 2, "cell": {"a": 3.205, "b": 4.26, "c": 6.516}, "sites": [["Hf", "2a", 0.25, 0.25, 0.1402], ["Ti", "2a", 0.25, 0.25, 0.5975], ["C", "2b", 0.25, 0.75, 0.6239]], "relaxed_in": "r²SCAN", "starting_structure": "a calculated one from the Alexandria database"}, "ground_state": {"method": "r²SCAN", "program": "dft", "energy_above_hull_meV_per_atom": 63, "magnetic_order": "none"}, "notes_on_the_results": {"notes": ["At Hf and C, a coarser mesh of k-points may change the gradient by up to a quarter, or by 0.04 × 10²¹ V/m² where it is small."]}, "run_times": {"this_property": ["r²SCAN single point with electric field gradients (6 atoms, 4,284 k-points): 18 s on 16 vCPUs (AMD EPYC).", "r²SCAN single point with electric field gradients (6 atoms, 2,100 k-points): 28 s on 4 vCPUs (AMD EPYC).", "Together these used 6.7 vCPU-minutes."]}}